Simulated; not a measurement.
{"formula": "BaIrP", "space_group": "P2_13", "property": "optical response and colour of a metal", "method": {"name": "r²SCAN", "program": "dft", "known_error": "In our tests on 21 metals, its reflectance near 633 nm missed the measured one by 4 percentage points in the median, but by 19 to 28 in copper, TiN and AuAl₂, and in an earlier test by 38 in VN."}, "notes": ["The spectrum is that of independent particles, without local fields or spin–orbit coupling. The free electrons' damping isn't calculated, but taken as 0.1 eV. The transitions between bands are smeared by 0.1 eV, and their lifetimes, which would smooth peaks and dips, are left out.", "A reflectance is a flat surface's at normal incidence, and the colour is that of its mirror reflection in daylight. They and ε are means over polarisations. The film is free-standing and has that mean ε, and the sunlight is AM1.5G. The sphere is far smaller than the wavelength, and a value for a range is a mean over photon energy. The dip is the lowest clear local minimum from 390 to 750 nm, and its place is only rough.", "The lowest plasmon is taken as the first energy at which ε₁ rises through zero with an ε₂ under 2, or under 5 if that zero is sharp. The strongest peak of energy loss can lie far higher. Over 8 eV ε₁ often grazes zero, so the plasmon can be many eV wide, and another zero could have counted. Its energy hasn't been tested against measurement.", "The remaining notes are on the crystal's structure and ground state.", "A real form can lie above another if it is made at high pressure or temperature. DFT can also misrank two forms, as r²SCAN puts rutile above anatase, and hcp Co above bcc."], "caution": "The crystal's structure or ground state is in some doubt; see the notes after the results.", "structure": {"cell": {"a": 6.502}, "sites": [["Ba", "4a", 0.1203, 0.1203, 0.1203], ["Ir", "4a", 0.8475, 0.8475, 0.8475], ["P", "4a", 0.4031, 0.4031, 0.4031]], "relaxed_in": "r²SCAN", "starting_structure": "a calculated one from the Materials Project"}, "values": {"unscreened_plasma_energy_of_free_electrons_eV": 2.38, "lowest_plasmon_eV": 12.73, "interband_onset_eV": null, "reflectance_percent": {"450 nm": 48, "550 nm": 45, "633 nm": 37, "650 nm": 36}, "permittivity_at_633_nm": {"ε1": 10, "ε2": 9.8}, "dip_in_reflectance": {"wavelength_nm": 670, "reflectance_percent": 35}, "interband_ε2": {"0.5 eV": 21, "0.75 eV": 18, "1 eV": 19, "1.25 eV": 21, "1.5 eV": 15, "2 eV": 10, "3 eV": 12, "5 eV": 5.9}, "colour_CIELAB": {"L*": 73, "a*": -8, "b*": -5, "C*": 9}, "sunlight_absorbed_by_an_opaque_piece_percent": 55, "daylight_through_a_10_nm_film_percent": 27, "absorption_of_a_small_sphere_in_water_um2_per_um3": {"400 to 700 nm": 14, "700 to 1350 nm": 6.7}, "mean_interband_ε2_from_800_to_2500_nm": 18}, "ground_state": {"method": "r²SCAN", "program": "dft", "energy_above_hull_meV_per_atom": 19, "magnetic_order": "none"}, "notes_on_the_results": {"notes": ["The mean ε₁ first rises through zero at 0.53 eV, but with an ε₂ of 23 that is too damped to count as a plasmon. The lowest zero that is sharp, or has little loss, is the plasmon at 12.73 eV.", "Up to 8 eV, the mean ε₂ of the transitions between bands has a local peak of 23 at 2.5 eV. It is already over 1 at 0.3 eV, the lowest energy that is looked at, so no onset is given. A clear window, in which it stays under 1 just above the plasmon, is looked for only where the plasmon lies under 5 eV.", "Between 0.5 and 5 eV, a small sphere of it in water absorbs with its most prominent peak at 1.68 eV, where its cross-section for each volume is 11 μm² per μm³ and ε is 4.2 + 11i. By 5 eV that cross-section has risen further, to 57. The sphere's plasmon needs ε₁ near −3.5 and a small ε₂.", "The remaining notes are on the crystal's structure and ground state.", "The crystal lies 19 meV per atom above another structure of this formula, one built by analogy with a form of BaPdP, in space group Cmce."]}, "run_times": {"this_property": ["r²SCAN single point with independent-particle optics (12 atoms, 250 k-points, 118 empty bands): 13 min on 4 vCPUs (AMD EPYC)."]}}